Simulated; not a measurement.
{"film": "amorphous Ga–Zn oxide (Ga:Zn = 1:1)", "defect": "a proton", "series": "Protons in whole cells of amorphous In–Ga–Zn oxides, from film to film", "method": "Plane-wave PAW DFT in our DFT code, at the one k-point (¼, ¼, ¼) and at the film's own fixed lattice. r²SCAN found the structures, with the middle of a smooth cutoff at 330 eV in the searches and then at 540 eV. HSE06, DD-PBE0 and HISS are single points at those structures, at 510 eV. DD-PBE0 has 1/ε∞ = 0.306 of exact exchange, by the film's calculated ε∞, and HISS is a double range-separated hybrid. An even number of electrons was relaxed without spin, and then tested for a lower magnetic state in r²SCAN, but not in the hybrids. \"HSE06, relaxed\" has each structure converged again in HSE06. The search alone was at the k-point (½, ½, ½). A site is named by the metals about its O in the perfect film. The proton was relaxed from three starts on every O, and from more on the lower ones, with no anneal of the film. The hydride was relaxed in holes throughout the cell, and again about the lowest. A minimum or a hop wasn't kept if its atoms that move over 0.5 Å are 20 or more, and form a chain across the cell, and so join their own images. A glass can relax for good when it's disturbed. So at low or limiting minima the defect was undone and the film relaxed, and any gain of over 0.05 eV was added back there, and at each minimum that is nearer to that film than to the first. That test can miss a gain, so a low site may still owe some of its depth to one. It can also find a gain that a form hadn't taken, which puts that form too high. At −1, H was also searched throughout the cell as a hydroxyl beside two electrons that metals trap, mostly by drawing two metals together as the O between them made way. That search was at (¼, ¼, ¼), and passed over any form whose undoing left the glass itself lower. Each such form has its own correction for images. It had no hops, so how fast it arises is unknown. Hops between those minima were then tried in rounds, the likeliest to carry the flow first, by nudged elastic bands or from guessed saddles, and each saddle was converged and relaxed down both sides. It gets the lesser of their gains, and lies no lower than either. A converged elastic band also joins its own ends, at its top, and a low one that failed to was run longer, with twice the images. A band can step over a narrow saddle or a gain, or pass through a minimum or a hop that spans the cell, and so may join its ends too low. The search paired only minima whose O lie within 3.5 Å in the perfect film, and tried at most two hops between two O. But the film can shift two O together, so a last stage also allowed pairs whose O lie further apart, and any hop that was guessed to be low. It tried those that were likely to lower the way across, in up to six rounds. The long-range barrier is the top of the lowest way that was found from a site to its own periodic image, over the cell's lowest site, without the zero-point energy. The diffusivity D is that of one defect in equilibrium on the whole periodic network, as the mean of three axes. The search aims at the lowest way in any direction, so D is often that of one channel, which repeats from cell to cell. Rates are from harmonic transition-state theory with quantum modes and no thermal expansion, times Skodje and Truhlar's tunnelling factor for a parabolic barrier. A prefactor is one saddle's rate divided by exp(−barrier/kT), so it includes the zero-point energy, which the barrier leaves out. Every method's rate has r²SCAN's prefactor, in which any other mode within 15 cm⁻¹ of zero counts as 15. The modes are the whole cell's, at the search's settings. A site's share of the time includes its vibrations' free energy, and a rate from the lowest site counts only for that site's share. Only the sites and saddles that matter most were converged at 540 eV, and have their own hybrids and modes. The rest keep the search's energies, moved as those moved on average, though a hybrid can reorder them by a few tenths of an eV. A linear fit of ours, of the hybrids' energies to interatomic distances, then picked any further minima of charge +1 that a hybrid might put under the lowest, and up to three of those were converged too. One was passed over if it lay in another relaxed film, or if its own or a neighbour's undoing showed a gain in r²SCAN, or by that fit one of over half its depth in a hybrid. No value is the fit's. It also picked saddles to converge, where their assumed heights made a hybrid's way across seem too low or too high. A step's free energy is never taken as lower than that of either end. Where unconverged minima more than halved D in that way, the weightiest were converged too. A missed hop would make D too low, and a missed deeper site too high. A real film also has rarer and deeper sites than one cell, and other defects that trap, so fewer defects should move more slowly there. A formation energy has the Fermi level at the same method's conduction edge, with the atoms at rest, counts O from ½O₂ and H from ½H₂, and has Kumagai and Oba's correction for a charge's images, as the mean over the cell's converged structures at that charge. The level is the Fermi level at which the lowest forms that were found at the two charges tie, wherever they lie in the cell. It's counted from that edge, so one in the gap is negative. D at the edge is for the Fermi level at the conduction edge, if the proton freely becomes the cell's lowest hydride or, where that was searched, its lowest hydroxyl beside two trapped electrons, which are assumed not to move. It counts H's own three modes in each. A hydride can in fact hop, which may raise it by several decades where the (+1/−1) level is in the gap, while a lower form at −1 would lower it. In, Ga and Zn count as bonded to O within 2.65, 2.35 and 2.5 Å, and to H within 2.45, 2.2 and 2.25. A bond to O is broken or made if it passes that by 0.15 Å on both sides.", "film's_making": "The film is modelled by 8 cubic, periodic and stoichiometric cells of 162 atoms, with no surface and no hydrogen of their own. A learned potential cooled each from a melt, at 10 K/ps from 1,900 to 700 K, at no pressure. r²SCAN relaxed the cells to zero pressure, though a cube keeps a shear stress of about 1 GPa, and aged them: it put a vacancy (neutral, and +2) or a proton at each O, or a hydride beside each metal atom, relaxed, undid that and relaxed again, and kept any form that was over 0.04 eV lower with no O–O or metal–metal bond. A wider search can still find lower ones. A sputtered or ALD film isn't made so, and its structure may differ.", "known_errors": "In six cells of different compositions, r²SCAN's search went on with more starts at every O and about 70% more hops, but within its limits on which minima it pairs. That moved the barrier by at most 0.04 eV (3%), and D at 300 °C by at most 0.4 of a decade. An anneal by a learned potential, of 32 ps at up to 900 K, then led to a deeper site in two, by 0.12 and 0.18 eV (9 and 15% of the barrier, and about a decade in D), or in all six, by up to 0.5, if changes that span the cell count. In 14 cells the lowest site and the two weightiest saddles were converged again in a cell eight times as large, in r²SCAN at the lower cutoff and with no new search. The heights of 27 saddles moved by 0.12 eV (root mean square; 9% of the mean barrier), and by up to 0.3, while 1 didn't converge. None of those cells was of lowered density. Some of a site's depth in a hybrid may be a gain of the film's that r²SCAN lacks. The remaining tests were of single hops in such films. At the full cutoff and with opposite finite differences, 12 hops' r²SCAN prefactors moved by 0.08 of a decade (root mean square; 20%), but the harmonic approximation itself wasn't tested. At the same structures, 31 r²SCAN barriers differed in VASP by 0.05 eV (root mean square; 6%). Against the RPA at the same structures, 36 barriers of defects with H were on average 12% lower in r²SCAN, and 7 to 8% in HSE06 and DD-PBE0, while HISS's scattered by 12%. For 24 of bare vacancies, the root mean square difference was 5% in HSE06 and DD-PBE0, 10% in r²SCAN and 14% in HISS.", "lab_check": "For H⁺ in crystalline In₂O₃, HSE06's diffusivity at 450 °C was 6 times the measured one, within our bar of 30 times, but its activation energy was 44% (0.21 eV) too high, which misses our bar of 25%. In amorphous InGaZnO₄, HSE06's diffusivity (a geometric mean of eight cells) was off from four measured ones by a factor of 12 (from the logarithms' root mean square), within the bar of 30, being about 12 times too low at 100 °C and 19 times too high at 400. Its activation energy was 54% (0.44 eV) over the slope through those four, which misses the bar of 25%, and the other methods' were 46 to 68% over. The search was widened after the first comparison, in which HSE06 had a factor of 14 and 61%. The four are from one study, by way of a later paper's figure, of films rich in H whose ratio we took to be 1:1:1, and don't lie on one line: deuterium's slope up to 200 °C is 0.89 eV, and H's from 300 °C is 1.29. In crystalline ZnO, where we set no bar as measured slopes disagree, HSE06's diffusivity at 300 °C was about 85 times two measured ones, which traps may lower. Models of films' anneals and transistors' drift that were built on like calculations have missed their tests against measurements.", "cell": {"name": "cell 2", "atoms": "Ga36 Zn36 O90", "side_Å": 12.53, "film's_density_g/cm³": 5.17, "defects_per_cm³": "5e+20"}, "search": "408 relaxations and 452 tried hops (47 of them in the last stage) gave 338 minima and 315 saddles that were kept. Of those, 7 sites and 16 tops were converged at 540 eV and kept, which in r²SCAN at 300 °C have 95% of the defect's time and 65% of the resistance. The main ones are given.", "lowest_sites": [{"site": "O 91 (Ga2Zn)", "hydrogen": [{"nearest_O_Å": 1.007, "next_O_Å": 1.57, "between_those_O_Å": 2.57, "nearest_O's_metals": "Ga at 1.85 Å (4 O), Zn at 2.01 Å (4 O)", "Bader_charge_e": 0.63}], "film's_change": {"furthest_move": "Ga by 0.96 Å", "move_over_0.5_Å": "3 Ga, 5 O and 2 Zn", "bonds_broken": "3 Ga–O and 2 Zn–O", "bonds_made": "4 Ga–O and 2 Zn–O"}, "over_the_lowest_eV": {"r²SCAN": 0.0, "HSE06": 0.0, "DD-PBE0": 0.0, "HISS": 0.0, "HSE06, relaxed": 0.0}, "share_of_the_defect's_time_in_r²SCAN": {"100 °C": "97%", "400 °C": "72%"}, "notes": ["Here or in a minimum beside it the film itself has relaxed for good, for which 0.05 eV, from the search, was added to every method's energy."]}, {"site": "O 145 (Zn4)", "hydrogen": [{"nearest_O_Å": 0.966, "next_O_Å": 2.57, "between_those_O_Å": 3.06, "nearest_O's_metals": "Zn at 1.97 Å (4 O), Zn at 2.02 Å (4 O), Zn at 2.12 Å (5 O)", "Bader_charge_e": 0.58}], "film's_change": {"furthest_move": "Zn by 1.59 Å", "move_over_0.5_Å": "2 Zn and 1 O", "bonds_broken": "3 Zn–O", "bonds_made": "1 Ga–O and 3 Zn–O"}, "over_the_lowest_eV": {"r²SCAN": 0.09, "HSE06": 0.15, "DD-PBE0": 0.1, "HISS": 0.01, "HSE06, relaxed": 0.16}, "share_of_the_defect's_time_in_r²SCAN": {"100 °C": "2%", "400 °C": "9%"}}], "lowest_way_across_in_r²SCAN": {"steps": 32, "sites": "O 127 (GaZn2), O 149 (Ga2Zn), O 91 (Ga2Zn), O 136 (Ga2Zn), O 145 (Zn4), O 97 (Ga2Zn), O 82 (GaZn2), O 147 (GaZn2), O 150 (GaZn3), O 146 (Ga2Zn), O 86 (Zn3), O 92 (GaZn2), O 98 (Ga2Zn2), O 75 (GaZn2), O 151 (Ga2Zn2), O 127 (GaZn2)"}, "limiting_steps": [{"step": "the proton moves to another O, with its O–H bond whole at the top", "top": "a saddle", "sites": ["GaZn2", "GaZn2"], "H_moves_Å": 3.26, "film's_change": {"furthest_move": "O by 0.76 Å", "move_over_0.5_Å": "1 O and 1 Zn", "bonds_broken": "2 Zn–O", "bonds_made": "1 Zn–O"}, "hydrogen": [{"nearest_O_Å": 0.994, "next_O_Å": 1.81, "between_those_O_Å": 2.77, "nearest_O's_metals": "Ga at 1.89 Å (4 O), Zn at 2.16 Å (4 O)", "Bader_charge_e": 0.6}], "atoms_within_3.5_Å_of_the_moving_H_xyz": "H 0.00 0.00 0.00; O 0.70 0.02 -0.71; O -0.77 -0.04 1.63; Ga 1.89 -1.23 0.05; Zn -1.58 0.95 -1.46; Ga 0.80 0.41 2.52; Ga 0.78 2.69 0.05; O 1.94 -0.90 1.88; O -0.77 2.61 -0.92; O 1.20 2.00 1.69; Zn 1.31 0.51 -2.73; O 1.16 -2.86 -0.19; Zn -2.01 1.48 1.83; Zn -1.52 -1.72 2.11; O -2.91 1.15 0.03", "imaginary_wavenumber_cm⁻¹": 57, "over_the_lowest_site_eV": {"r²SCAN": 1.07, "HSE06": 1.09, "DD-PBE0": 1.05, "HISS": 0.98, "HSE06, relaxed": 1.09}, "prefactor_from_r²SCAN's_lowest_site_THz": {"100 °C": 1.9, "200 °C": 2.3, "300 °C": 2.5, "400 °C": 2.7}, "share_of_the_network's_resistance_in_r²SCAN": {"100 °C": "26%", "400 °C": "18%"}}, {"step": "the proton moves to another O, with its O–H bond whole at the top", "top": "a saddle", "sites": ["GaZn2", "Ga2Zn"], "H_moves_Å": 1.37, "film's_change": {"furthest_move": "Zn by 0.71 Å", "move_over_0.5_Å": "2 Zn and 3 O", "bonds_broken": "2 Zn–O", "bonds_made": "2 Ga–O and 2 Zn–O"}, "hydrogen": [{"nearest_O_Å": 1.012, "next_O_Å": 1.7, "between_those_O_Å": 2.71, "nearest_O's_metals": "Ga at 1.92 Å (4 O), Zn at 2.09 Å (4 O), Zn at 2.11 Å (4 O)", "Bader_charge_e": 0.6}], "atoms_within_3.5_Å_of_the_moving_H_xyz": "H 0.00 0.00 0.00; O -0.24 -0.68 -0.71; O 0.27 1.05 1.31; Ga -0.26 2.17 0.01; Ga 0.85 -2.02 0.14; Zn -2.25 -0.16 -0.90; O 1.16 1.92 -1.16; Ga -0.07 -0.21 2.64; O -1.75 -0.73 1.89; Zn 0.37 -0.15 -2.67; O -1.81 1.83 -0.92; O 0.83 -1.73 1.95; O 2.61 -1.70 -0.28; Ga 2.69 2.17 -0.11", "imaginary_wavenumber_cm⁻¹": 67, "over_the_lowest_site_eV": {"r²SCAN": 1.06, "HSE06": 1.09, "DD-PBE0": 1.09, "HISS": 1.12, "HSE06, relaxed": 1.1}, "prefactor_from_r²SCAN's_lowest_site_THz": {"100 °C": 2.8, "200 °C": 3.1, "300 °C": 3.3, "400 °C": 3.4}, "share_of_the_network's_resistance_in_r²SCAN": {"100 °C": "12%", "400 °C": "12%"}}, {"step": "the proton moves to another O", "top": "a saddle", "sites": ["Zn3", "GaZn3"], "H_moves_Å": 2.13, "film's_change": {"furthest_move": "Ga by 1.15 Å", "move_over_0.5_Å": "1 Ga and 1 Zn", "bonds_broken": "1 Ga–O and 1 Zn–O", "bonds_made": "1 Ga–O and 2 Zn–O"}, "hydrogen": [{"nearest_O_Å": 1.251, "next_O_Å": 1.3, "between_those_O_Å": 2.53, "nearest_O's_metals": "Ga at 1.95 Å (4 O), Zn at 2.03 Å (4 O), Zn at 2.09 Å (4 O)", "Bader_charge_e": 0.61}], "atoms_within_3.5_Å_of_the_moving_H_xyz": "H 0.00 0.00 0.00; O 0.17 0.34 1.19; O -0.52 -0.32 -1.15; Zn -2.12 -0.56 -0.15; Zn -0.78 2.14 1.09; O 2.51 0.25 -0.20; Ga 2.06 0.70 1.48; O -2.23 1.42 0.03; Zn -1.56 1.32 -1.91; Zn -0.81 -0.94 2.53; Zn -0.31 -1.91 -2.32; O -2.55 -1.33 1.54; Zn 2.79 -1.61 -0.80; O 0.47 3.30 0.22", "imaginary_wavenumber_cm⁻¹": 1289, "over_the_lowest_site_eV": {"r²SCAN": 1.3, "HSE06": 1.36, "DD-PBE0": 1.38, "HISS": 1.42, "HSE06, relaxed": 1.35}, "prefactor_from_r²SCAN's_lowest_site_THz": {"100 °C": 5100.0, "200 °C": 1500.0, "300 °C": 770.0, "400 °C": 520.0}, "share_of_the_network's_resistance_in_r²SCAN": {"100 °C": "12%", "400 °C": "5%"}}, {"step": "the proton moves to another O", "top": "a saddle", "sites": ["Ga2Zn2", "GaZn2"], "H_moves_Å": 1.69, "film's_change": {"furthest_move": "Zn by 1.60 Å", "move_over_0.5_Å": "2 Zn", "bonds_broken": "2 Zn–O", "bonds_made": "2 Zn–O"}, "hydrogen": [{"nearest_O_Å": 1.196, "next_O_Å": 1.26, "between_those_O_Å": 2.42, "nearest_O's_metals": "Ga at 1.88 Å (4 O), Zn at 2.05 Å (5 O), Ga at 2.30 Å (5 O), Zn at 2.41 Å (5 O)", "Bader_charge_e": 0.61}], "atoms_within_3.5_Å_of_the_moving_H_xyz": "H 0.00 0.00 0.00; O 0.85 0.68 -0.49; O -0.57 -0.91 0.66; Zn 1.70 -0.63 0.84; Ga 0.36 0.43 -2.29; Zn -1.07 2.11 -0.23; O -1.38 1.03 -1.81; Ga -2.02 -1.81 0.03; O 0.48 -1.40 -2.27; Zn -0.58 -1.13 2.64; O -1.93 1.90 1.51; O 0.46 3.07 0.72; Ga 2.15 2.51 0.05; O 1.52 -1.47 2.59; O 3.00 1.11 1.00; O -3.41 -0.60 -0.12; O 2.97 -1.83 -0.04", "imaginary_wavenumber_cm⁻¹": 857, "over_the_lowest_site_eV": {"r²SCAN": 1.16, "HSE06": 1.2, "DD-PBE0": 1.19, "HISS": 1.17, "HSE06, relaxed": 1.19}, "prefactor_from_r²SCAN's_lowest_site_THz": {"100 °C": 96.0, "200 °C": 47.0, "300 °C": 30.0, "400 °C": 23.0}, "share_of_the_network's_resistance_in_r²SCAN": {"100 °C": "4%", "400 °C": "5%"}, "sets_the_barrier_in": ["r²SCAN"]}, {"step": "the proton moves to another O, with its O–H bond whole at the top", "top": "a saddle", "sites": ["Ga2Zn", "Ga2Zn"], "H_moves_Å": 3.14, "film's_change": {"furthest_move": "Zn by 0.60 Å", "move_over_0.5_Å": "1 Zn and 1 O", "bonds_broken": "2 Zn–O", "bonds_made": "3 Zn–O"}, "hydrogen": [{"nearest_O_Å": 0.965, "next_O_Å": 2.52, "between_those_O_Å": 3.25, "nearest_O's_metals": "Ga at 1.88 Å (4 O), Ga at 1.89 Å (4 O)", "Bader_charge_e": 0.58}], "atoms_within_3.5_Å_of_the_moving_H_xyz": "H 0.00 0.00 0.00; O 0.08 0.96 0.06; Ga -0.36 1.35 1.85; Zn 0.85 -1.80 -1.19; Ga 0.92 1.67 -1.48; O 1.59 -1.87 0.53; O 1.27 0.07 -2.36; O 0.28 0.12 3.02; O -2.16 1.06 1.86; O -0.72 -2.04 -2.22; O 2.77 0.68 1.34; O -3.00 0.03 -1.57; Ga 3.21 -0.96 0.64; O -0.46 2.56 -2.25", "imaginary_wavenumber_cm⁻¹": 485, "over_the_lowest_site_eV": {"r²SCAN": 1.25, "HSE06": 1.34, "DD-PBE0": 1.31, "HISS": 1.25, "HSE06, relaxed": 1.34}, "prefactor_from_r²SCAN's_lowest_site_THz": {"100 °C": 3.4, "200 °C": 4.3, "300 °C": 5.1, "400 °C": 5.8}, "share_of_the_network's_resistance_in_r²SCAN": {"100 °C": "0%", "400 °C": "2%"}, "sets_the_barrier_in": ["HISS"]}, {"step": "the proton moves to another O, with its O–H bond whole at the top", "top": "a saddle", "sites": ["Ga2Zn", "GaZn3"], "H_moves_Å": 1.51, "film's_change": {"furthest_move": "Ga by 1.19 Å", "move_over_0.5_Å": "1 Ga, 2 Zn and 1 O", "bonds_broken": "1 Ga–O and 2 Zn–O", "bonds_made": "1 Ga–O and 3 Zn–O"}, "hydrogen": [{"nearest_O_Å": 0.983, "next_O_Å": 2.18, "between_those_O_Å": 3.11, "nearest_O's_metals": "Ga at 1.86 Å (4 O), Ga at 1.94 Å (4 O)", "Bader_charge_e": 0.64}], "atoms_within_3.5_Å_of_the_moving_H_xyz": "H 0.00 0.00 0.00; O 0.96 0.05 0.18; O -1.81 -0.63 -1.04; O -1.06 0.07 2.02; Ga 1.40 0.33 1.97; Ga 1.95 0.98 -1.20; O 0.52 1.85 -1.88; Zn -2.56 -0.73 0.68; Zn 1.76 -2.26 -0.63; Zn -1.87 1.79 1.68; O 2.31 -0.63 -2.04; O -0.72 3.01 0.69; O 0.29 -2.72 -1.74; Zn -2.85 0.96 -1.46; Ga -0.59 3.16 -1.16; Zn -1.66 -2.27 -1.96", "imaginary_wavenumber_cm⁻¹": 84, "over_the_lowest_site_eV": {"r²SCAN": 1.13, "HSE06": 1.23, "DD-PBE0": 1.24, "HISS": 1.28, "HSE06, relaxed": 1.23}, "prefactor_from_r²SCAN's_lowest_site_THz": {"100 °C": 2.9, "200 °C": 3.2, "300 °C": 3.5, "400 °C": 3.8}, "share_of_the_network's_resistance_in_r²SCAN": {"100 °C": "1%", "400 °C": "1%"}, "sets_the_barrier_in": ["HSE06", "DD-PBE0", "HSE06, relaxed"]}], "long-range_barrier_eV": {"r²SCAN": 1.16, "HSE06": 1.23, "DD-PBE0": 1.24, "HISS": 1.25, "HSE06, relaxed": 1.23}, "its_range_across_methods": {"eV": 0.09, "percent_of_their_mean": 7}, "that_barrier_plus_the_lowest_site's_formation_energy_eV": {"r²SCAN": 0.51, "HSE06": 0.82, "DD-PBE0": 1.36, "HISS": 1.27, "HSE06, relaxed": 0.83}, "level_(+1/−1)_between_the_lowest_forms,_with_H⁻_alone_at_−1,_from_the_conduction_edge_eV": {"r²SCAN": 0.32, "HSE06": 0.1, "DD-PBE0": -0.44, "HISS": -0.34, "HSE06, relaxed": 0.08}, "that_level_with_the_lower_of_H⁻_and_a_hydroxyl_beside_two_trapped_electrons_eV": {"r²SCAN": 0.25, "HSE06": 0.06, "DD-PBE0": -0.46, "HISS": -0.34, "HSE06, relaxed": 0.04}, "methods_agree_on_that_one's_sign": false, "diffusivity": {"100 °C": {"log10_of_D_in_cm²/s": {"r²SCAN": -15.9, "HSE06": -16.5, "DD-PBE0": -16.6, "HISS": -17.2, "HSE06, relaxed": -16.6}, "range_in_decades": 1.3, "log10_of_D_at_the_edge": {"r²SCAN": -15.9, "HSE06": -16.6, "DD-PBE0": -30.4, "HISS": -28.0, "HSE06, relaxed": -16.7}, "proton's_over_deuteron's_in_r²SCAN": 2.3}, "200 °C": {"log10_of_D_in_cm²/s": {"r²SCAN": -12.8, "HSE06": -13.3, "DD-PBE0": -13.4, "HISS": -13.8, "HSE06, relaxed": -13.3}, "range_in_decades": 1.0, "log10_of_D_at_the_edge": {"r²SCAN": -12.8, "HSE06": -13.4, "DD-PBE0": -24.3, "HISS": -22.3, "HSE06, relaxed": -13.5}, "proton's_over_deuteron's_in_r²SCAN": 1.8}, "300 °C": {"log10_of_D_in_cm²/s": {"r²SCAN": -10.8, "HSE06": -11.2, "HISS": -11.6, "HSE06, relaxed": -11.2}, "range_in_decades": 0.8, "log10_of_D_at_the_edge": {"r²SCAN": -10.8}, "proton's_over_deuteron's_in_r²SCAN": 1.6}, "400 °C": {"log10_of_D_in_cm²/s": {"r²SCAN": -9.4, "HSE06": -9.7, "DD-PBE0": -9.8, "HISS": -10.1, "HSE06, relaxed": -9.7}, "range_in_decades": 0.7, "log10_of_D_at_the_edge": {"r²SCAN": -9.4, "HSE06": -9.9, "DD-PBE0": -17.4, "HISS": -15.9, "HSE06, relaxed": -10.0}, "proton's_over_deuteron's_in_r²SCAN": 1.5}}, "Arrhenius_fit_of_D": {"activation_energy_eV": {"r²SCAN": 1.09, "HSE06": 1.14, "DD-PBE0": 1.14, "HISS": 1.17, "HSE06, relaxed": 1.14}, "log10_of_D0_in_cm²/s": {"r²SCAN": -1.2, "HSE06": -1.2, "DD-PBE0": -1.2, "HISS": -1.3, "HSE06, relaxed": -1.2}}, "notes": ["The defect was undone at 79 minima of charge +1, and gains of up to 0.05 eV were added back at 9 of all 338.", "At 1 of these sites and saddles the modes failed, or didn't suit a minimum or a saddle, so the others' stand in."], "run_times": ["rough r²SCAN relaxations of a search, in our DFT code, 74 runs (162 atoms): 35 to 327 s each on 4 vCPUs (AMD EPYC, Intel Xeon).", "rough r²SCAN searches for saddles, from guesses or nudged elastic bands, with their descents, in our DFT code, 402 runs (163 atoms): 70 to 4,740 s each on 4 vCPUs (AMD EPYC, Intel Xeon).", "rough r²SCAN nudged elastic bands with twice the images, and their saddles and descents, in our DFT code (163 atoms): 614 s on 8 vCPUs (AMD EPYC).", "rough r²SCAN searches for saddles, from guesses or nudged elastic bands, with their descents, in our DFT code, 47 runs (163 atoms): 42 to 1,707 s each on 8 vCPUs (AMD EPYC, Intel Xeon).", "rough r²SCAN relaxations of a search, in our DFT code, 11 runs (162 atoms): 32 to 169 s each on 8 vCPUs (AMD EPYC, Intel Xeon).", "r²SCAN relaxation and single point, in our DFT code, 7 runs (163 atoms): 150 to 800 s each on 8 vCPUs (AMD EPYC, Intel Xeon).", "single points in HSE06, DD-PBE0, HISS, with the search for lower states, in our DFT code, 23 runs (163 atoms): 36 to 57 s each on one H100.", "HSE06 relaxation and single point, in our DFT code, 7 runs (163 atoms): 20 to 26 s each on one H100.", "the whole cell's rough r²SCAN force constants, by finite differences, in our DFT code, 23 runs (163 atoms): 112 to 155 s each on one H100.", "r²SCAN saddle search and single point, in our DFT code, 16 runs (163 atoms): 176 to 610 s each on 8 vCPUs (AMD EPYC, Intel Xeon).", "HSE06 saddle search and single point, in our DFT code, 16 runs (163 atoms): 24 to 35 s each on one H100.", "the molecule H₂ in each method, in our DFT code (2 atoms): 50 s on one H200."]}